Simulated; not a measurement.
{"formula": "ZnAlAsSe", "space_group": "R3m", "property": "point defect", "of": {"defect": "C on As's site"}, "method": {"name": "r²SCAN supercell at one k-point, searched from several starting structures in PBEsol, corrected for its size, and set against HSE06's band edges", "program": "VASP 6.6.1, with our DFT code for the band edges and the permittivity, and pydefect 0.10.1 for the correction", "known_error": "Twenty-four acceptors' levels were 0.26 eV from measured ones on average, and mostly too deep; formation energies were 0.5 eV off for Schottky and Frenkel pairs, nearly all in halides, and a like calculation of neutral oxygen vacancies was 0.8 eV off."}, "notes": ["Charges from +1 to −1 were calculated, in a supercell of 48 atoms whose images lie 10.6 Å apart. There, at one mean-value k-point, away from Γ, VASP relaxed six defect structures with PBEsol, and then, with r²SCAN, the best at each charge that the defect held. A relaxation stops, often at its first step in the second functional, once it is predicted to gain under 4 meV more in the first or 8 meV in the second, and that gain is counted. One that runs out of steps may have up to 50 meV left. The size correction (after Kumagai and Oba) uses a static permittivity of 10.0.", "The remaining notes are on the crystal's structure and ground state.", "The gap in r²SCAN is typically 20 to 30% too narrow, by our tests."], "caution": "Some of these results are doubtful; see the notes after them.", "structure": {"cell": {"a": 4.011, "c": 19.629}, "sites": [["Zn", "3a", 0, 0, 0], ["Al", "3a", 0, 0, 0.496], ["As", "3a", 0, 0, 0.1234], ["Se", "3a", 0, 0, 0.6205]], "relaxed_in": "r²SCAN", "starting_structure": "a calculated one, made by putting other elements into a structure from the Materials Project or the Crystallography Open Database and relaxing it with the learned potential PET-OMat"}, "values": {"host_band_gap_eV": 2.42, "stable_charges": [0, -1], "transition_levels": [{"charges": "0/-1", "above_valence_band_eV": 0.08, "below_conduction_band_eV": 2.34, "kind": "shallow acceptor"}], "formation_energy_with_fermi_level_at_valence_band_top_eV": {"0": 2.44, "-1": 2.52}, "formation_energy_with_fermi_level_in_mid_gap_eV": 1.31, "growth_for_these_energies": {"favours_the_defect": "most", "chemical_potentials_from_elements_at_0_K_eV": {"C": 0.0, "As": -0.87}, "in_equilibrium_with": ["elemental C", "solid ZnSe from the Materials Project", "solid Al₄C₃ from the Materials Project"]}}, "ground_state": {"method": "r²SCAN", "program": "our DFT code", "energy_above_hull_meV_per_atom": 1, "magnetic_order": "none"}, "notes_on_the_results": {"notes": ["Aligned by the mean electrostatic potential, HSE06's valence-band top lies 0.25 eV below r²SCAN's, and its conduction-band bottom 0.16 eV above r²SCAN's, whose gap is 2.00 eV with the supercell's settings. Unless it is said below, a deep level stays put while those edges move, so its depth changes by that edge's shift.", "The level (0/−1) is shallow: no deeper state of its hole was found by a search that began in PBEsol, and a hydrogen-like model with a calculated band mass of 0.58 free-electron masses binds it by roughly 0.079 eV.", "At a charge of −1, it has 3 Al at 2.00 Å and 1 Zn at 2.03 Å, where As had 1 Zn at 2.42 Å and 3 Al at 2.44 Å.", "These energies put the crystal 1 meV per atom above its competing phases of other formulas, which is within the functional's error, so it is taken as level with them, which narrows the chemical potentials' range or fixes them.", "Only the nearest neighbours are listed, so longer bonds may be left out. HSE06 often makes so wide a gap too narrow, by a few tenths of an eV or, in the widest, by over 2 eV, so levels may lie further from one edge or both than is given, and one just inside the true gap may be missed. The edges' error also passes into the formation energies of charged states, and of those with a shallow or localised carrier."]}, "run_times": {"this_property": ["Our DFT code, r²SCAN single point (4 atoms, 108 k-points): 3 s on 4 vCPUs (AMD EPYC 9R45).", "Our DFT code, HSE06 single point (4 atoms, 108 k-points): 9 s on 16 vCPUs (AMD EPYC).", "Our DFT code, r²SCAN single point with band energies (4 atoms, 196 k-points, bands at 4 k-points): 8 s on 4 vCPUs (AMD EPYC).", "Our DFT code, r²SCAN DFPT Γ-point phonons, permittivity and Born charges with their ground state (4 atoms, 196 k-points, further k-points of its own for the field's response): 57 s on 4 vCPUs (Intel Xeon 6975P-C).", "pydefect, finite-size charge corrections, 5 runs: 2 s each on 4 vCPUs (AMD EPYC), summing to 10 s.", "Its runs, timed or not, include those on the perfect crystal, and any on an element, but not those behind its hull of competing phases."]}}